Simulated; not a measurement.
{"series": "Capture at the (-4/-5) level of Au on a cation's site, in several hosts", "what_changes": "the host", "about": "These values are gathered from the members' own records, and the series may have further members that aren't given here. A pair of members is compared in the methods that have both. The methods disagree on it if two put it in opposite orders, each by more than any stated margin, and it's otherwise too close to tell if one is within that margin. Signs are counted likewise. A percentage is null where the mean size is within the margin. Agreement between methods doesn't show that they're right.", "quantities": [{"quantity": "the level above the valence band, in eV", "methods_and_checks": ["DFT, in supercells of 120 to 224 sites, with the screened hybrid HSE06, r²SCAN with 1/ε∞ of exact exchange (DD-r²SCAN), the middle-range hybrid HISS and plain r²SCAN. Each has its own band edges and its own curves, along the line between the two charges' minima. A small v is a vacancy. HSE06's levels passed their lab check, missing 55 measured ones, mostly in Si, Ge and GaN, by 0.13 eV on average (10% of the gap), while HISS's and r²SCAN's failed it. HSE06's differences within a host missed by 0.14 eV, nearly their own mean size, its only three in oxides were about 0.4 eV too shallow, and no gate oxide or silicon nitride was checked."], "members": [{"member": "Au_Zr in monoclinic ZrO₂", "note": "-4 is never the stable charge. Its own record has further notes. In Au_Zr(-4), Au has left its site. In Au_Zr(-5), Au has left its site.", "HSE06": 4.04, "DD-r²SCAN": 4.42, "HISS": 4.76, "r²SCAN": 3.19}, {"member": "Au_Hf in Hf₀.₅Zr₀.₅O₂ in hafnia's polar orthorhombic form, with Hf and Zr in alternate (001) planes", "note": "-4 is never the stable charge. Its own record has further notes. In Au_Hf(-5), Au has left its site.", "HSE06": 3.67, "DD-r²SCAN": 4.03, "HISS": 4.4, "r²SCAN": 2.8}, {"member": "Au_Hf in monoclinic HfO₂", "note": "-4 is never the stable charge. Its own record has further notes. In Au_Hf(-4), Au has left its site. In Au_Hf(-5), Au has left its site.", "HSE06": 4.23, "DD-r²SCAN": 4.7, "HISS": 4.95, "r²SCAN": 3.39}], "agreement": {"margin": 0.03, "all methods": {"on_each_member's_sign": {"agree": 3, "disagree": 0}, "on_each_pair's_order": {"agree": 3, "disagree": 0}}, "DD-r²SCAN against HSE06": {"on_each_member's_sign": {"agree": 3, "disagree": 0}, "on_each_pair's_order": {"agree": 3, "disagree": 0}, "mean_difference": 0.403, "mean_absolute_difference_as_percent_of_the_mean_size": 10.1, "mean_absolute_difference_in_changes_between_members_as_percent_of_their_mean_size": 19.6}, "HISS against HSE06": {"on_each_member's_sign": {"agree": 3, "disagree": 0}, "on_each_pair's_order": {"agree": 3, "disagree": 0}, "mean_difference": 0.723, "mean_absolute_difference_as_percent_of_the_mean_size": 18.2, "mean_absolute_difference_in_changes_between_members_as_percent_of_their_mean_size": 1.8}, "r²SCAN against HSE06": {"on_each_member's_sign": {"agree": 3, "disagree": 0}, "on_each_pair's_order": {"agree": 3, "disagree": 0}, "mean_difference": -0.853, "mean_absolute_difference_as_percent_of_the_mean_size": 21.4, "mean_absolute_difference_in_changes_between_members_as_percent_of_their_mean_size": 5.4}}}, {"quantity": "the mean of the two charges' relaxation energies, in eV", "methods_and_checks": ["DFT, in supercells of 120 to 224 sites, with the screened hybrid HSE06, r²SCAN with 1/ε∞ of exact exchange (DD-r²SCAN), the middle-range hybrid HISS and plain r²SCAN. Each has its own band edges and its own curves, along the line between the two charges' minima. A small v is a vacancy. These missed their lab check: 20 in HSE06, mostly in GaN, were too large by 0.17 eV on average (53% of their mean), as an offset and not a factor, though changes within a host were good to 28%."], "members": [{"member": "Au_Zr in monoclinic ZrO₂", "note": "-4 is never the stable charge. Its own record has further notes. In Au_Zr(-4), Au has left its site. In Au_Zr(-5), Au has left its site.", "HSE06": 1.33, "DD-r²SCAN": 1.32, "HISS": 1.4, "r²SCAN": 1.2}, {"member": "Au_Hf in Hf₀.₅Zr₀.₅O₂ in hafnia's polar orthorhombic form, with Hf and Zr in alternate (001) planes", "note": "-4 is never the stable charge. Its own record has further notes. In Au_Hf(-5), Au has left its site.", "HSE06": 1.07, "DD-r²SCAN": 1.12, "HISS": 1.16, "r²SCAN": 1.03}, {"member": "Au_Hf in monoclinic HfO₂", "note": "-4 is never the stable charge. Its own record has further notes. In Au_Hf(-4), Au has left its site. In Au_Hf(-5), Au has left its site.", "HSE06": 1.31, "DD-r²SCAN": 1.34, "HISS": 1.39, "r²SCAN": 1.23}], "agreement": {"margin": 0.03, "all methods": {"on_each_member's_sign": {"agree": 3, "disagree": 0}, "on_each_pair's_order": {"agree": 2, "disagree": 0}}, "DD-r²SCAN against HSE06": {"on_each_member's_sign": {"agree": 3, "disagree": 0}, "on_each_pair's_order": {"agree": 2, "disagree": 0}, "mean_difference": 0.0233, "mean_absolute_difference_as_percent_of_the_mean_size": 2.4, "mean_absolute_difference_in_changes_between_members_as_percent_of_their_mean_size": 23.1}, "HISS against HSE06": {"on_each_member's_sign": {"agree": 3, "disagree": 0}, "on_each_pair's_order": {"agree": 2, "disagree": 0}, "mean_difference": 0.08, "mean_absolute_difference_as_percent_of_the_mean_size": 6.5, "mean_absolute_difference_in_changes_between_members_as_percent_of_their_mean_size": 7.7}, "r²SCAN against HSE06": {"on_each_member's_sign": {"agree": 3, "disagree": 0}, "on_each_pair's_order": {"agree": 2, "disagree": 0}, "mean_difference": -0.0833, "mean_absolute_difference_as_percent_of_the_mean_size": 6.7, "mean_absolute_difference_in_changes_between_members_as_percent_of_their_mean_size": 34.6}}}, {"quantity": "the classical barrier to capturing an electron, in eV, where the level is in the gap and the curves give one under 2.5", "methods_and_checks": ["DFT, in supercells of 120 to 224 sites, with the screened hybrid HSE06, r²SCAN with 1/ε∞ of exact exchange (DD-r²SCAN), the middle-range hybrid HISS and plain r²SCAN. Each has its own band edges and its own curves, along the line between the two charges' minima. A small v is a vacancy. These missed their lab check: half of 16 in HSE06 were 0.12 to 2.3 eV where the measured activation energy is under 0.09, so a high one doesn't show that the real capture is slow."], "members": [{"member": "Au_Zr in monoclinic ZrO₂", "note": "-4 is never the stable charge. Its own record has further notes. In Au_Zr(-4), Au has left its site. In Au_Zr(-5), Au has left its site. DD-r²SCAN's rests on an extended curve.", "HSE06": 0.01, "DD-r²SCAN": 0.0, "HISS": 0.0, "r²SCAN": 0.03}, {"member": "Au_Hf in Hf₀.₅Zr₀.₅O₂ in hafnia's polar orthorhombic form, with Hf and Zr in alternate (001) planes", "note": "-4 is never the stable charge. Its own record has further notes. In Au_Hf(-5), Au has left its site.", "r²SCAN": 0.08}, {"member": "Au_Hf in monoclinic HfO₂", "note": "-4 is never the stable charge. Its own record has further notes. In Au_Hf(-4), Au has left its site. In Au_Hf(-5), Au has left its site.", "HSE06": 0.0, "DD-r²SCAN": 0.03, "HISS": 0.0, "r²SCAN": 0.0}]}, {"quantity": "the classical barrier to capturing a hole, in eV, where the level is in the gap and the curves give one under 2.5", "methods_and_checks": ["DFT, in supercells of 120 to 224 sites, with the screened hybrid HSE06, r²SCAN with 1/ε∞ of exact exchange (DD-r²SCAN), the middle-range hybrid HISS and plain r²SCAN. Each has its own band edges and its own curves, along the line between the two charges' minima. A small v is a vacancy. These missed their lab check: half of 16 in HSE06 were 0.12 to 2.3 eV where the measured activation energy is under 0.09, so a high one doesn't show that the real capture is slow."], "members": [{"member": "Au_Zr in monoclinic ZrO₂", "note": "-4 is never the stable charge. Its own record has further notes. In Au_Zr(-4), Au has left its site. In Au_Zr(-5), Au has left its site. HSE06's is over 2.5."}, {"member": "Au_Hf in Hf₀.₅Zr₀.₅O₂ in hafnia's polar orthorhombic form, with Hf and Zr in alternate (001) planes", "note": "-4 is never the stable charge. Its own record has further notes. In Au_Hf(-5), Au has left its site."}, {"member": "Au_Hf in monoclinic HfO₂", "note": "-4 is never the stable charge. Its own record has further notes. In Au_Hf(-4), Au has left its site. In Au_Hf(-5), Au has left its site. HSE06's is over 2.5."}]}]}